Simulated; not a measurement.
{"formula": "BeSnSb2", "space_group": "I-42d", "property": "shifts of the vibrations at Γ with pressure", "method": {"name": "harmonic modes at Γ, from force constants by displacements in r²SCAN+rVV10, in cells with 1% less and more volume, with the shape and atoms relaxed", "program": "The DFT code, with our own scripts for the modes and their slopes", "known_error": "In our tests on 14 insulators without moments, half of 62 measured slopes, all under 10 cm⁻¹ per GPa, were met within 0.4, and nine in ten within 1.1."}, "notes": ["A Grüneisen parameter is −d ln ν/d ln V, and a slope is that times the frequency over the bulk modulus, both at zero pressure and 0 K.", "In our tests, two codes' Grüneisen parameters differed by up to 0.15 for lines above 170 cm⁻¹, and mostly by up to 0.4 for those from 90 to 150, and none under 90 was compared. For a line near 90 cm⁻¹ that pressure softens fast, they were −5.9 and −4.4.", "Polar modes are taken at their transverse frequencies.", "The values leave out spin–orbit coupling.", "The remaining notes are on the crystal's structure and ground state.", "With spin–orbit coupling a gap in r²SCAN+rVV10 is usually too narrow, so it needn't be nearer the real one than the gap without."], "caution": "The crystal's structure or ground state is in some doubt; see the notes after the results.", "structure": {"cell": {"a": 6.054, "c": 12.141}, "sites": [["Be", "4a", 0, 0, 0], ["Sn", "4b", 0, 0, 0.5], ["Sb", "8d", 0.1978, 0.25, 0.125]], "relaxed_in": "r²SCAN+rVV10", "starting_structure": "a calculated one, made by putting other elements into a structure from the Materials Project or the Crystallography Open Database and relaxing it with the learned potential PET-OMat"}, "values": {"highest_mode_slope_cm-1_per_GPa": 15.7, "highest_mode_gruneisen_parameter": 1.71, "least_gruneisen_parameter_of_modes_from_50_cm-1": -1.4, "modes": [{"frequency_cm-1": 59, "symmetry": "E", "allowed_in": "Raman and infrared", "gruneisen_parameter": -1.4, "slope_cm-1_per_GPa": -1.5, "kinetic_energy_and_motion": "Sb 58%, Sn 41%"}, {"frequency_cm-1": 87, "symmetry": "B1", "allowed_in": "Raman", "gruneisen_parameter": -0.1, "slope_cm-1_per_GPa": -0.1, "kinetic_energy_and_motion": "Sb 53%, Sn 45%"}, {"frequency_cm-1": 92, "symmetry": "B2", "allowed_in": "Raman and infrared", "gruneisen_parameter": 0.1, "slope_cm-1_per_GPa": 0.1, "kinetic_energy_and_motion": "Sb 71%, Sn 24%"}, {"frequency_cm-1": 96, "symmetry": "E", "allowed_in": "Raman and infrared", "gruneisen_parameter": 0.0, "slope_cm-1_per_GPa": 0.0, "kinetic_energy_and_motion": "Sb 87%"}, {"frequency_cm-1": 136, "symmetry": "A1", "allowed_in": "Raman", "gruneisen_parameter": 1.2, "slope_cm-1_per_GPa": 2.9, "kinetic_energy_and_motion": "Sb 100%"}, {"frequency_cm-1": 136, "symmetry": "A2", "allowed_in": "neither Raman nor infrared", "gruneisen_parameter": 1.2, "slope_cm-1_per_GPa": 3.1, "kinetic_energy_and_motion": "Sb 100%"}, {"frequency_cm-1": 155, "symmetry": "A2", "allowed_in": "neither Raman nor infrared", "gruneisen_parameter": 1.2, "slope_cm-1_per_GPa": 3.4, "kinetic_energy_and_motion": "Sb 100%"}, {"frequency_cm-1": 181, "symmetry": "B1", "allowed_in": "Raman", "gruneisen_parameter": 1.15, "slope_cm-1_per_GPa": 3.9, "kinetic_energy_and_motion": "Sn 54%, Sb 46%"}, {"frequency_cm-1": 182, "symmetry": "E", "allowed_in": "Raman and infrared", "gruneisen_parameter": 1.19, "slope_cm-1_per_GPa": 4.0, "kinetic_energy_and_motion": "Sn 60%, Sb 40%"}, {"frequency_cm-1": 184, "symmetry": "B2", "allowed_in": "Raman and infrared", "gruneisen_parameter": 1.07, "slope_cm-1_per_GPa": 3.7, "kinetic_energy_and_motion": "Sb 56%, Sn 44%"}, {"frequency_cm-1": 188, "symmetry": "E", "allowed_in": "Raman and infrared", "gruneisen_parameter": 1.12, "slope_cm-1_per_GPa": 3.9, "kinetic_energy_and_motion": "Sn 58%, Sb 42%"}, {"frequency_cm-1": 425, "symmetry": "E", "allowed_in": "Raman and infrared", "gruneisen_parameter": 1.71, "slope_cm-1_per_GPa": 13.5, "kinetic_energy_and_motion": "Be 98%; stretches Be–Sb"}, {"frequency_cm-1": 456, "symmetry": "E", "allowed_in": "Raman and infrared", "gruneisen_parameter": 1.56, "slope_cm-1_per_GPa": 13.3, "kinetic_energy_and_motion": "Be 94%; stretches Be–Sb"}, {"frequency_cm-1": 488, "symmetry": "B1", "allowed_in": "Raman", "gruneisen_parameter": 1.69, "slope_cm-1_per_GPa": 15.3, "kinetic_energy_and_motion": "Be 98%; stretches Be–Sb"}, {"frequency_cm-1": 491, "symmetry": "B2", "allowed_in": "Raman and infrared", "gruneisen_parameter": 1.71, "slope_cm-1_per_GPa": 15.7, "kinetic_energy_and_motion": "Be 93%; stretches Be–Sb"}], "bulk_modulus_GPa": 54, "percent_change_of_axes_for_1_percent_of_volume": {"a": 0.33, "c": 0.34}}, "ground_state": {"method": "r²SCAN+rVV10", "program": "dft", "energy_above_hull_meV_per_atom": 0, "magnetic_order": "none"}, "notes_on_the_results": {"notes": ["A separate calculation of its harmonic spectrum, by frozen waves, found no imaginary mode at its own wavevectors.", "The remaining notes are on the crystal's structure and ground state.", "In r²SCAN+rVV10, a gap as narrow as this crystal's is often half the real one, or less."]}, "run_times": {"this_property": ["r²SCAN+rVV10 relaxation in a fixed cell, 5 runs (8 atoms, 200 k-points): from 7 s (1 step) to 10 s (3 steps) on 16 vCPUs (AMD EPYC), summing to 42 s.", "r²SCAN+rVV10 finite-difference Γ-point phonons with their ground state, 4 runs (8 atoms): from 54 s (200 k-points) to 3.2 min (800 k-points) on 16 vCPUs (AMD EPYC), summing to 9.8 min.", "Together these used 2.8 vCPU-hours."]}}